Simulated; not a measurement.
{"material": "amorphous SiO₂/largely crystalline HfO₂ with an oxide layer of 75% In and 25% Sr", "family": "dipole layers between amorphous silica and largely crystalline hafnia", "design": {"dopant": "In", "codopant": "Sr", "share": 25}, "added_cations_1e14_per_cm2": {"In": 5.44, "Sr": 1.81}, "method": "Learned potentials made this structure. NEP89 quenched the two films, and PET-MAD relaxed them, and then, with every mass set to 25 u, melted the middle of the stack at 5000 K, held it at 3200 K for 4.5 ps, cooled it to 1400 K in 9 ps and then to 100 K, and relaxed it. r²SCAN at 500 eV (PAW, Γ point, dipole correction) then relaxed it for up to 12 steps, towards 0.12 eV/Å. Atoms tagged 0 stayed where the potentials put them, and those tagged 2 moved as one body. The undoped stacks' and crystalline oxides' values were calculated beforehand in the DFT code, with the same PAW files. A threshold shift is the vacuum step of a blank, which is the same stack with a layer of HfO₂, less this stack's.", "check_against_measurements": "This method missed its check: for six elements, differences between mean shifts were 0.32 V off, where 0.25 was allowed and predicting no change gives 0.44. That supports a large change's direction, and not its size. The other quantities are unchecked. No measured shift was compared for In. Measured with Sr alone, in other stacks: the most negative of five caps of unknown dose (Kirsch et al., Applied Physics Letters, 2008), whose shifts were 0.25 to 0.6 V in size (Sivasubramani et al., VLSI Symposium 2007).", "limits": "There is no silicon channel, gate metal or fixed charge, and the layer was put at the interface by hand. The potentials have no explicit long-range electrostatics. PET-MAD's energies favour large dipoles more than r²SCAN's do, so it probably exaggerates differences between layers. The slab's free faces can set its gap. The melt's height is fixed by an assumed volume for each oxide, which the added thickness mostly repeats.", "note": "This is one small glass. Its step scatters from glass to glass by 0.6 to 1.2 V, depending on the layer, so only the mean of many is a prediction. A state's shares are as the DFT code divides it among the atoms, and another division would give other shares.", "zero_of_the_shifts": "The blank only adds HfO₂ to HfO₂, which should shift nothing, yet its vacuum step lies 0.26 ± 0.05 V from that of the stack with no layer, for an unknown cause. So the zero of these shifts is unsure by about that much, and those from the blank were mostly more negative than the measured ones.", "threshold_shift_of_all_cells_V": {"mean": -0.549, "standard_error": 0.076, "cells": 127, "mean_from_the_stack_with_no_layer": -0.278}, "r2SCAN": {"vacuum_step_hafnia_less_silica_eV": -1.978, "slab_gap_eV": 3.062, "highest_filled_state_shares": {"Si": 0.01, "O": 0.95, "Hf": 0.01, "In": 0.03, "Sr": 0.0}, "lowest_empty_state_shares": {"Si": 0.02, "O": 0.57, "Hf": 0.08, "In": 0.32, "Sr": 0.01}, "threshold_shift_V": 0.362, "largest_force_left_eV_per_angstrom": 0.878, "dopants": {"In": {"effective_coordination_number": 4.58, "oxygen_bond_angstrom": 2.109, "share_of_its_oxygens_on_Si": 0.2, "share_of_its_oxygens_on_Hf": 0.65}, "Sr": {"effective_coordination_number": 4.8, "oxygen_bond_angstrom": 2.557, "share_of_its_oxygens_on_Si": 0.44, "share_of_its_oxygens_on_Hf": 0.33}}, "Si_O_Si_bridges": 45, "oxygens_on_one_Si": 6, "O_O_bonds": 0}, "structure_from_the_learned_potentials": {"cell_angstrom": [10.5, 10.5, 29.0], "elements": "Si O Si O O O O O O Si O O O O Si Si O Si O Si O O O O Si O Si Si O O Si O O Si Si Si O O O Si O Si O O O Si Si Si Si O O O O O O O O O O O Si Si O O Si O O Si O O O O Hf O O O O O O O O O O O Hf Hf Hf O Hf O O O O O Hf Hf O O Hf O Hf O O O Hf O O O O Hf Hf O O Hf O O O O Hf Hf O O Hf Hf O O Hf O O Hf O O O Hf Hf O O O Hf O Hf O Hf O In O In O Sr O O In O O O In O In Sr O In O O", "tags": "1110101011001010111000011000011000001001101011011110011011100010000111001111212221121112122211122121222212112221222121112112111221111221122122221111111111111111111", "positions_angstrom": [[4.581, 9.976, 11.617], [10.386, 0.71, 10.237], [2.252, 8.781, 12.676], [9.895, 1.526, 6.198], [8.105, 4.424, 12.918], [2.95, 8.216, 5.476], [1.906, 8.406, 14.179], [3.954, 6.67, 8.901], [5.846, 3.129, 12.418], [8.958, 1.017, 13.182], [7.539, 0.433, 5.43], [5.524, 9.154, 5.401], [1.974, 7.546, 11.631], [8.316, 4.594, 7.842], [7.639, 9.481, 11.494], [4.426, 3.384, 8.724], [9.384, 0.596, 18.049], [7.243, 4.557, 9.045], [1.71, 2.047, 10.752], [0.412, 2.685, 6.741], [1.203, 8.597, 7.387], [1.874, 0.763, 8.366], [1.94, 2.366, 6.325], [7.544, 6.01, 9.637], [6.72, 6.935, 10.655], [10.326, 4.081, 6.176], [7.068, 9.426, 5.871], [8.041, 10.284, 8.471], [0.317, 2.795, 8.37], [6.02, 7.992, 9.617], [0.815, 0.922, 11.588], [9.375, 7.399, 7.422], [2.1, 6.208, 6.97], [9.219, 7.242, 5.804], [4.06, 9.236, 6.131], [2.875, 1.327, 7.176], [3.328, 3.466, 12.704], [3.12, 4.274, 8.396], [8.546, 5.795, 5.479], [7.378, 3.341, 11.916], [6.145, 9.87, 11.961], [1.636, 7.568, 6.198], [7.798, 7.879, 11.459], [5.764, 4.244, 8.371], [7.487, 3.553, 10.307], [4.384, 2.644, 11.833], [8.265, 1.59, 6.307], [4.528, 8.216, 9.113], [0.781, 6.876, 10.674], [4.44, 3.009, 10.267], [7.769, 10.166, 10.028], [0.289, 7.352, 5.271], [3.415, 0.221, 6.132], [10.397, 6.014, 11.682], [4.02, 9.368, 10.191], [9.588, 9.929, 8.135], [5.736, 6.117, 11.566], [4.174, 1.018, 11.907], [8.715, 10.01, 12.598], [7.849, 1.303, 7.885], [10.303, 8.498, 8.185], [2.657, 5.803, 8.445], [1.537, 5.922, 9.599], [7.112, 9.356, 7.503], [8.732, 4.411, 6.298], [4.313, 8.902, 7.682], [8.168, 8.371, 5.27], [0.917, 1.64, 9.339], [1.579, 10.1, 12.057], [0.041, 8.011, 9.741], [4.19, 2.051, 7.821], [7.878, 3.098, 5.805], [4.117, 4.982, 17.577], [5.694, 6.777, 14.396], [0.573, 5.915, 20.072], [9.23, 6.044, 17.936], [0.633, 4.248, 23.729], [6.027, 0.807, 17.994], [4.135, 4.249, 23.729], [0.634, 9.498, 23.73], [9.386, 1.839, 21.72], [4.126, 1.073, 19.91], [2.724, 3.658, 18.503], [7.635, 9.497, 23.729], [7.54, 9.825, 18.393], [2.124, 7.276, 15.829], [5.974, 7.169, 19.59], [4.136, 9.497, 23.729], [4.103, 10.242, 17.972], [5.886, 9.814, 21.91], [5.883, 1.841, 21.72], [9.386, 9.814, 21.909], [2.198, 0.795, 17.915], [0.58, 8.398, 19.85], [2.229, 7.167, 19.575], [2.384, 8.347, 23.3], [4.132, 7.057, 23.667], [1.96, 6.093, 17.784], [9.386, 3.098, 23.302], [7.63, 5.86, 20.032], [4.135, 5.682, 22.199], [7.637, 4.248, 23.73], [7.637, 7.056, 23.67], [4.136, 1.807, 23.677], [9.338, 7.252, 19.64], [2.385, 4.566, 21.911], [2.701, 8.87, 18.632], [3.863, 9.0, 12.712], [9.386, 4.562, 21.907], [5.885, 3.097, 23.303], [9.386, 8.346, 23.301], [7.628, 0.668, 20.067], [0.635, 7.056, 23.674], [4.136, 0.435, 22.204], [2.379, 7.093, 21.716], [4.096, 6.273, 19.924], [0.636, 1.807, 23.675], [7.759, 3.169, 19.61], [7.548, 4.643, 18.168], [0.651, 9.78, 18.36], [2.387, 1.845, 21.722], [5.491, 8.877, 18.658], [9.406, 1.965, 19.52], [2.385, 3.099, 23.304], [0.65, 0.605, 20.043], [4.255, 9.724, 16.146], [2.243, 2.027, 19.551], [5.886, 4.565, 21.912], [5.886, 7.09, 21.718], [6.013, 2.05, 19.562], [9.312, 8.708, 18.205], [0.535, 3.118, 19.829], [4.054, 4.134, 15.944], [7.636, 0.432, 22.202], [0.635, 5.684, 22.2], [7.614, 8.405, 19.888], [0.044, 3.706, 14.79], [7.635, 1.806, 23.672], [0.637, 0.434, 22.203], [6.115, 6.122, 17.865], [7.637, 5.681, 22.2], [9.388, 7.09, 21.718], [5.885, 8.347, 23.3], [2.386, 9.818, 21.912], [8.991, 2.853, 15.754], [9.015, 6.558, 14.705], [10.371, 5.38, 13.599], [5.572, 3.717, 18.53], [2.349, 3.044, 14.785], [0.041, 1.43, 12.908], [8.62, 1.15, 14.741], [9.201, 7.709, 16.34], [7.486, 4.267, 16.136], [0.695, 8.469, 16.653], [1.742, 5.767, 14.645], [7.202, 5.504, 14.406], [3.931, 6.916, 16.568], [5.528, 8.111, 15.906], [3.904, 5.898, 12.886], [7.379, 8.774, 16.567], [0.591, 4.611, 18.343], [8.108, 1.933, 12.18], [9.484, 3.336, 17.763]]}, "structure_after_r2SCAN": {"cell_angstrom": [10.5, 10.5, 29.0], "elements": "Si O Si O O O O O O Si O O O O Si Si O Si O Si O O O O Si O Si Si O O Si O O Si Si Si O O O Si O Si O O O Si Si Si Si O O O O O O O O O O O Si Si O O Si O O Si O O O O Hf O O O O O O O O O O O Hf Hf Hf O Hf O O O O O Hf Hf O O Hf O Hf O O O Hf O O O O Hf Hf O O Hf O O O O Hf Hf O O Hf Hf O O Hf O O Hf O O O Hf Hf O O O Hf O Hf O Hf O In O In O Sr O O In O O O In O In Sr O In O O", "tags": "1110101011001010111000011000011000001001101011011110011011100010000111001111212221121112122211122121222212112221222121112112111221111221122122221111111111111111111", "positions_angstrom": [[4.519, 9.879, 11.623], [10.287, 0.804, 10.177], [2.046, 8.877, 12.477], [9.895, 1.526, 6.198], [7.92, 4.306, 12.864], [2.95, 8.216, 5.476], [1.357, 8.975, 13.892], [3.954, 6.67, 8.901], [5.809, 2.959, 12.362], [8.922, 0.964, 13.107], [7.539, 0.433, 5.43], [5.524, 9.154, 5.401], [1.816, 7.51, 11.623], [8.316, 4.594, 7.842], [7.58, 9.417, 11.476], [4.426, 3.384, 8.724], [8.314, 0.99, 17.483], [7.239, 4.496, 9.024], [1.644, 2.124, 10.718], [0.412, 2.685, 6.741], [1.203, 8.597, 7.387], [1.874, 0.763, 8.366], [1.94, 2.366, 6.325], [7.505, 5.896, 9.734], [6.684, 6.865, 10.689], [10.326, 4.081, 6.176], [7.068, 9.426, 5.871], [8.041, 10.284, 8.471], [0.317, 2.795, 8.37], [6.004, 7.898, 9.633], [0.767, 0.954, 11.484], [9.375, 7.399, 7.422], [2.1, 6.208, 6.97], [9.219, 7.242, 5.804], [4.06, 9.236, 6.131], [2.875, 1.327, 7.176], [3.222, 3.206, 12.78], [3.12, 4.274, 8.396], [8.546, 5.795, 5.479], [7.312, 3.198, 11.811], [6.07, 9.692, 12.011], [1.636, 7.568, 6.198], [7.781, 7.819, 11.442], [5.764, 4.244, 8.371], [7.439, 3.42, 10.218], [4.305, 2.548, 11.82], [8.265, 1.59, 6.307], [4.529, 8.182, 9.092], [0.671, 6.83, 10.612], [4.38, 3.052, 10.283], [7.694, 10.14, 10.027], [0.289, 7.352, 5.271], [3.415, 0.221, 6.132], [10.225, 5.895, 11.467], [3.995, 9.246, 10.216], [9.588, 9.929, 8.135], [5.726, 6.082, 11.716], [4.176, 0.929, 11.768], [8.646, 9.941, 12.599], [7.849, 1.303, 7.885], [10.303, 8.498, 8.185], [2.657, 5.803, 8.445], [1.52, 5.93, 9.568], [7.112, 9.356, 7.503], [8.732, 4.411, 6.298], [4.313, 8.902, 7.682], [8.168, 8.371, 5.27], [0.902, 1.656, 9.307], [1.617, 10.123, 11.583], [-0.007, 8.028, 9.732], [4.19, 2.051, 7.821], [7.878, 3.098, 5.805], [3.148, 5.422, 16.97], [5.04, 6.973, 14.177], [-0.466, 6.295, 19.411], [8.183, 6.43, 17.288], [-0.433, 4.65, 23.089], [4.986, 1.208, 17.38], [3.069, 4.651, 23.089], [-0.432, 9.9, 23.09], [8.32, 2.241, 21.08], [3.067, 1.435, 19.28], [1.734, 4.022, 17.818], [6.569, 9.898, 23.089], [6.498, 10.225, 17.78], [1.206, 7.801, 15.436], [4.94, 7.541, 18.956], [3.07, 9.899, 23.09], [3.086, 10.615, 17.388], [4.82, 10.216, 21.27], [4.817, 2.243, 21.08], [8.32, 10.216, 21.269], [1.172, 1.217, 17.233], [-0.472, 8.799, 19.197], [1.168, 7.571, 18.967], [1.318, 8.749, 22.66], [3.066, 7.459, 23.027], [0.991, 6.496, 17.205], [8.32, 3.499, 22.662], [6.6, 6.247, 19.418], [3.069, 6.084, 21.559], [6.571, 4.65, 23.09], [6.571, 7.457, 23.03], [3.07, 2.209, 23.037], [8.289, 7.614, 18.99], [1.319, 4.968, 21.271], [1.62, 9.22, 17.889], [3.674, 9.017, 12.753], [8.32, 4.963, 21.267], [4.819, 3.499, 22.663], [8.32, 8.748, 22.661], [6.558, 1.066, 19.452], [-0.431, 7.457, 23.034], [3.07, 0.837, 21.564], [1.313, 7.495, 21.076], [3.044, 6.659, 19.295], [-0.43, 2.208, 23.036], [6.696, 3.559, 18.995], [6.537, 4.994, 17.507], [-0.436, 10.187, 17.703], [1.321, 2.246, 21.082], [4.44, 9.264, 18.062], [8.364, 2.39, 18.92], [1.319, 3.501, 22.664], [-0.374, 1.013, 19.404], [3.315, 10.291, 15.537], [1.201, 2.42, 18.907], [4.82, 4.966, 21.272], [4.82, 7.492, 21.078], [4.965, 2.446, 18.931], [8.257, 9.09, 17.584], [-0.464, 3.53, 19.196], [3.111, 4.594, 15.313], [6.57, 0.834, 21.562], [-0.431, 6.086, 21.56], [6.569, 8.782, 19.246], [-0.385, 3.986, 14.838], [6.569, 2.207, 23.032], [-0.429, 0.836, 21.563], [5.112, 6.469, 17.285], [6.571, 6.083, 21.56], [8.322, 7.492, 21.078], [4.819, 8.749, 22.66], [1.32, 10.22, 21.273], [8.249, 3.216, 15.201], [8.344, 6.775, 14.224], [9.872, 5.54, 13.436], [4.539, 4.085, 17.863], [1.791, 2.66, 14.777], [0.047, 1.306, 12.889], [8.495, 1.284, 14.606], [8.141, 8.128, 15.692], [6.622, 4.505, 15.497], [-0.394, 8.956, 15.995], [1.063, 6.304, 14.266], [6.563, 5.786, 13.728], [3.042, 7.418, 16.064], [4.534, 8.624, 15.146], [3.306, 5.664, 13.048], [6.368, 9.269, 15.906], [-0.375, 4.955, 17.592], [8.162, 1.859, 12.023], [8.447, 3.728, 17.242]]}, "run_times": ["melt and quench of 2 cells with the learned potential PET-MAD, 64 runs (163 atoms): 2,027 to 4,912 s each on 4 vCPUs (AMD EPYC, Intel Xeon).", "r²SCAN relaxation, 127 runs (163 atoms): 136 to 1,043 s each on 16 vCPUs (AMD EPYC, Intel Xeon).", "HSE06 single point, 4 runs (163 atoms): 420 to 833 s each on 16 vCPUs (AMD EPYC, Intel Xeon)."]}